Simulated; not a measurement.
{"formula": "Ba2Y(CO3)2F3", "space_group": "Pbcn", "property": "electronic permittivity and Born charges", "method": {"name": "HSE06 perturbation theory, with the ions held, on the structure from r²SCAN", "program": "dft", "known_error": "In our tests of HSE06 on 19 crystals without moments, the electronic permittivity was typically 2% from the measured one, and at worst 35% too low."}, "notes": ["The indices and the reflectance, at normal incidence, hold well below the gap and above the vibrations, and the polarisability is by Clausius and Mossotti's relation. A single permittivity is a mean over directions, and the single index and the reflectance follow from the mean electronic permittivity. The principal indices are listed lowest first, and the birefringence is their spread.", "Tensors have x along a and y in the plane of a and b, and a Born tensor is that of the atom at its site's listed position, with a row for each direction of the field. An element's sites are numbered in the structure's order.", "The structure's stability wasn't tested in HSE06.", "The remaining notes are on the crystal's structure and ground state.", "The gap in r²SCAN is typically 20 to 30% too narrow, by our tests."], "structure": {"cell": {"a": 9.467, "b": 6.96, "c": 11.805}, "sites": [["Ba", "8d", 0.1203, 0.2382, 0.0711], ["Y", "4c", 0, 0.7726, 0.25], ["C", "8d", 0.1943, 0.4795, 0.3204], ["O", "8d", 0.0894, 0.4797, 0.8862], ["O", "8d", 0.1876, 0.4562, 0.7176], ["O", "8d", 0.202, 0.1197, 0.8552], ["F", "4c", 0, 0.1003, 0.25], ["F", "8d", 0.0941, 0.1504, 0.578]], "relaxed_in": "r²SCAN", "starting_structure": "a measured one from the Crystallography Open Database"}, "values": {"electronic_permittivity": 2.65, "refractive_index": 1.63, "principal_refractive_indices": [1.602, 1.636, 1.644], "birefringence": 0.042, "reflectance_below_the_gap": 0.057, "electronic_polarisability_Å3_per_formula_unit": 16.5, "electronic_permittivity_tensor": [[2.68, 0, 0], [0, 2.57, 0], [0, 0, 2.7]], "born_charges_e": [{"site": "Ba", "mean": 2.73, "tensor": [[2.5, -0.01, -0.1], [-0.06, 2.61, -0.08], [0.1, -0.07, 3.06]]}, {"site": "Y", "mean": 3.65, "tensor": [[3.9, 0, 0.45], [0, 3.9, 0], [0.25, 0, 3.15]]}, {"site": "C", "mean": 2.23, "tensor": [[2.73, -1.27, -0.11], [-1.36, 1.39, -0.65], [-0.23, -0.65, 2.56]]}, {"site": "O1", "mean": -1.63, "tensor": [[-1.91, -0.29, 0.55], [-0.34, -1.29, 0.11], [0.5, 0.06, -1.69]]}, {"site": "O2", "mean": -1.6, "tensor": [[-1.27, -0.27, -0.04], [-0.29, -1.36, -0.35], [0.02, -0.4, -2.15]]}, {"site": "O3", "mean": -1.59, "tensor": [[-2.13, 0.97, 0.28], [1.01, -1.35, -0.31], [0.23, -0.29, -1.28]]}, {"site": "F1", "mean": -1.29, "tensor": [[-1.04, 0, 0.3], [0, -1.52, 0], [0.29, 0, -1.31]]}, {"site": "F2", "mean": -1.31, "tensor": [[-1.34, 0.1, 0.06], [0.05, -1.18, -0.11], [0.02, -0.1, -1.41]]}]}, "ground_state": {"method": "r²SCAN", "program": "dft", "energy_above_hull_meV_per_atom": 0, "magnetic_order": "none"}, "run_times": {"this_property": ["HSE06 single point (56 atoms, 4 k-points): 27 s on 16 vCPUs (AMD EPYC).", "HSE06 DFPT permittivity and Born charges with their ground state (56 atoms, 4 k-points, further k-points of its own for the field's response): 1.8 min on 32 vCPUs (AMD EPYC).", "Together these used 63 vCPU-minutes."]}}